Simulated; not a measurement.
{"formula": "MgTi2O4", "space_group": "P2_1", "property": "electric field gradients and quadrupole couplings", "method": {"name": "r²SCAN+U (U = 1.4 eV on Ti)", "program": "dft", "known_error": "In our tests on 74 crystals, none a known magnet or with a U, 83 quadrupole couplings lay typically 10% from the measured ones, but small ones can be far off, and in four salts with nearly degenerate d orbitals Fe's Mössbauer splittings were mostly 1.6 to 3 times too large."}, "notes": ["The gradients are for atoms at rest. Vzz is the tensor's principal value of largest size. A coupling is the size of eQVzz/h, for the isotope's tabulated quadrupole moment Q (Stone, IAEA, INDC(NDS)-0833, 2021). A site's number counts its element's sites in the structure's order.", "The gradients are those of the magnetic state, whose order, uneven filling of the orbitals or slight distortion can give a site a gradient or an asymmetry that the structure's symmetry forbids. Where it makes a site's atoms differ, the largest is given. An NQR line leaves out the hyperfine field of that order, which would split it.", "The remaining notes are on the crystal's structure and ground state.", "r²SCAN+U can choose the wrong magnetic order, or give one to a crystal that really has none.", "A U can give moments to a compound with one d electron that really has none, as it does the metal SrVO₃, and VO₂, whose ions really pair.", "With a U, an order of the d orbitals can distort a crystal far more than it really does."], "caution": "Some of these results are doubtful; see the notes after them.", "structure": {"cell": {"a": 3.002, "b": 9.738, "c": 5.249, "beta": 90.15}, "sites": [["Mg", "2a", 0.0078, 0, 0.1989], ["Ti", "2a", 0.0049, 0.782, 0.8102], ["Ti", "2a", 0.4918, 0.2209, 0.6878], ["O", "2a", 0.0048, 0.1417, 0.9055], ["O", "2a", 0.0138, 0.8488, 0.4681], ["O", "2a", 0.4927, 0.3769, 0.9737], ["O", "2a", 0.4943, 0.6379, 0.656]], "relaxed_in": "r²SCAN+U (U = 1.4 eV on Ti)", "starting_structure": "a calculated one from the Materials Project"}, "values": {"sites": {"Mg": {"Vzz_1e21_V_per_m2": -1.32, "asymmetry": 0.22, "isotope": "25Mg", "quadrupole_coupling_size_MHz": 6.35, "highest_NQR_line_MHz": 1.89}, "Ti1": {"Vzz_1e21_V_per_m2": 1.85, "asymmetry": 0.84, "Vzz_axis": "at 49° to its shortest bond (to O)", "isotope": "49Ti", "quadrupole_coupling_size_MHz": 11.1, "highest_NQR_line_MHz": 2.2}, "Ti2": {"Vzz_1e21_V_per_m2": 6.07, "asymmetry": 0.62, "Vzz_axis": "at 27° to its shortest bond (to O)", "isotope": "49Ti", "quadrupole_coupling_size_MHz": 36.3, "highest_NQR_line_MHz": 7.45}, "O1": {"Vzz_1e21_V_per_m2": 1.6, "asymmetry": 0.48, "isotope": "17O", "quadrupole_coupling_size_MHz": 0.988, "highest_NQR_line_MHz": 0.284}, "O2": {"Vzz_1e21_V_per_m2": 0.69, "asymmetry": 0.86, "isotope": "17O", "quadrupole_coupling_size_MHz": 0.429, "highest_NQR_line_MHz": 0.116}, "O3": {"Vzz_1e21_V_per_m2": -1.17, "asymmetry": 0.48, "isotope": "17O", "quadrupole_coupling_size_MHz": 0.727, "highest_NQR_line_MHz": 0.209}, "O4": {"Vzz_1e21_V_per_m2": -1.72, "asymmetry": 0.35, "isotope": "17O", "quadrupole_coupling_size_MHz": 1.07, "highest_NQR_line_MHz": 0.312}}}, "ground_state": {"method": "r²SCAN+U", "program": "dft", "energy_above_hull_meV_per_atom": 59, "magnetic_order": "antiferromagnetic"}, "notes_on_the_results": {"notes": ["Where the asymmetry is near 1, Vzz's sign and axis say little.", "The remaining notes are on the crystal's structure and ground state.", "The crystal's relaxation began in space group Pmmn with 28 atoms in the primitive cell, and didn't keep that symmetry.", "The crystal lies 59 meV per atom above another structure of this formula, one from the Materials Project in space group P4_1.", "The electrons with a U may settle in several states, and this is the lowest that a search found in this cell."]}, "run_times": {"this_property": ["r²SCAN+U single point with electric field gradients (56 atoms, 60 k-points, spin-polarised): 2.6 min on 16 vCPUs (AMD EPYC)."]}}